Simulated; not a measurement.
{"formula": "CrF3", "space_group": "Fd-3m", "property": "a calculation that gave no result", "of": {"calculation": "magnetocrystalline anisotropy", "settings": {"functional": "r2SCAN", "self-consistent": false}}, "method": {"name": "magnetocrystalline anisotropy, for the crystal as relaxed in r²SCAN+U (U = 1 eV on Cr)", "program": "dft"}, "notes": ["The remaining notes are on the crystal's structure and ground state.", "In our tests on five chlorides and bromides, the gap in r²SCAN with a U was up to 1.5 eV too narrow. We have tested no fluoride, whose gap may be several eV too narrow.", "r²SCAN+U can choose the wrong magnetic order, or give one to a crystal that really has none."], "caution": "The crystal's structure or ground state is in some doubt; see the notes after the results.", "structure": {"origin_choice": 2, "cell": {"a": 10.174}, "sites": [["Cr", "16c", 0, 0, 0], ["F", "48f", 0.3131, 0.125, 0.125]], "relaxed_in": "r²SCAN+U (U = 1 eV on Cr)", "starting_structure": "a calculated one from the Open Quantum Materials Database"}, "ground_state": {"method": "r²SCAN+U", "program": "dft", "energy_above_hull_meV_per_atom": 19, "magnetic_order": "antiferromagnetic"}, "notes_on_the_results": {"notes": ["The anisotropy is not settled, since the spins' response to spin–orbit coupling comes out unstable. An unstable response may be the method's fault, or the calculated collinear order may be no minimum.", "The remaining notes are on the crystal's structure and ground state.", "The crystal lies 19 meV per atom above another structure of this formula, a measured one (COD 2102652) in space group R-3c.", "In rougher runs, whose k-points may differ, another magnetic order lies only 1.4 meV per Cr above the one that is given, and has a gap in r²SCAN+U that is about 0.5 eV narrower.", "In its magnetic order, a distortion shifts atoms by up to 0.02 Å, which is averaged out in the structure that is given."]}, "run_times": {"this_calculation": ["r²SCAN single point with force-theorem magnetic anisotropy, stopped by an error, 3 runs (32 atoms, 32 k-points, spin-polarised): 1.8 to 2.7 min each on 16 vCPUs (AMD EPYC), summing to 6.5 min."]}}